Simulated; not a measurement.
{"formula": "C2H2AgClN2S2", "space_group": "P2_12_12_1", "property": "surface energy and band edges", "of": {"face": "(1 0 1)", "termination": "H, with N (out of N2HS) at 0.37 Å, C at 0.50 Å, Cl (out of CNCl) at 0.66 Å, NH (out of NH2S) at 1.08 Å, HS (out of NH2S) at 1.61 Å, CCl at 1.82 Å, CN (out of CNCl) at 1.95 Å, NHS (out of N2HS) at 2.34 Å, C at 2.58 Å and AgS at 2.84 Å beneath it as cut"}, "method": {"name": "r²SCAN+rVV10 on a slab", "program": "dft"}, "notes": ["The cut isn't flat, but goes round some atoms.", "The cut breaks 2.5 Ag–Cl (2.65 Å) bonds per nm², for the two new faces together.", "The slab is bare and stoichiometric. A learned potential (PET-OMat) chose its cut and starting positions, from which r²SCAN+rVV10 relaxed it, with its middle held.", "The remaining notes are on the crystal's structure and ground state.", "r²SCAN+rVV10 puts Cu's and Ag's filled d levels too high, so such a compound's gap is typically 0.6 to 1.1 eV too narrow, and can close."], "caution": "Some of these results are doubtful; see the notes after them.", "values": {"surface_energy_J_per_m2": null, "ionisation_energy_eV": null, "electron_affinity_eV": null}, "structure": {"cell": {"a": 3.854, "b": 8.415, "c": 18.493}, "sites": [["Ag", "4a", 0.035, 0.0306, 0.1881], ["C", "4a", 0.0315, 0.0264, 0.9415], ["C", "4a", 0.2266, 0.3537, 0.6482], ["N", "4a", 0.0465, 0.8799, 0.962], ["N", "4a", 0.099, 0.2855, 0.5887], ["H", "4a", 0.1313, 0.1227, 0.974], ["H", "4a", 0.0963, 0.1645, 0.58], ["S", "4a", 0.0775, 0.74, 0.2181], ["S", "4a", 0.1583, 0.5565, 0.6422], ["Cl", "4a", 0.0245, 0.4129, 0.9048]], "relaxed_in": "r²SCAN+rVV10", "starting_structure": "a measured one from the Crystallography Open Database", "slab": {"atoms": 120, "thickness_A": 11.3, "surface_cell": {"a": 8.42, "b": 18.89, "gamma": 90.0}}}, "ground_state": {"method": "r²SCAN+rVV10", "program": "dft", "energy_above_hull_meV_per_atom": 237, "magnetic_order": "none"}, "notes_on_the_results": {"notes": ["More than 3.5 Å below the face, neighbouring atoms move 0.7 Å against each other as the slab relaxes, so it may no longer be a piece of this crystal. So its figures are unreliable, and none is given as a value."], "on_the_method": {"known_error": "None applies, since it gives no value."}}, "run_times": {"this_property": ["The learned potential PET-OMat, first guess at the structure, which DFT may not use (40 atoms): 13 s on 4 vCPUs (Intel Xeon).", "The learned potential PET-OMat, screening and relaxations of candidate slabs, 4 runs: from 2.9 min (at most 128 atoms, 1 face) to 18 min (at most 128 atoms, 10 faces) on 16 vCPUs (AMD EPYC), summing to 41 min.", "r²SCAN+rVV10 relaxation in a fixed cell, 10 runs (cell with vacuum): from 37 s (40 atoms, 10 k-points, 9 steps) to 2.5 min (80 atoms, 5 k-points, 9 steps) on 16 vCPUs (Intel Xeon), summing to 15 min.", "r²SCAN+rVV10 single point, 17 runs: from 13 s (40 atoms, 8 k-points, cell with vacuum) to 1.8 min (120 atoms, 12 k-points, cell with vacuum) on 16 vCPUs (Intel Xeon), summing to 12 min.", "r²SCAN+rVV10 single point with band energies, 6 runs: from 12 s (40 atoms, 18 k-points, bands at 1 k-point) to 3.5 min (120 atoms, 12 k-points, bands at 15 k-points, cell with vacuum) on 16 vCPUs (Intel Xeon), summing to 12 min.", "HSE06 single point with band energies (40 atoms, 24 k-points, bands at 2 k-points): 49 s on 32 vCPUs (AMD EPYC).", "HSE06 single point, 4 runs (cell with vacuum): from 76 s (40 atoms, 8 k-points) to 3.5 min (80 atoms, 4 k-points) on 16 vCPUs (Intel Xeon), summing to 9.8 min.", "Together these used 24 vCPU-hours.", "These runs were for 6 cuts of its faces together."]}}